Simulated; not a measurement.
{"formula": "BaZnOS", "space_group": "Cmcm", "property": "electronic permittivity and Born charges", "method": {"name": "HSE06 perturbation theory, with the ions held, on the structure from r²SCAN", "program": "dft", "known_error": "In our tests of HSE06 on 19 crystals without moments, the electronic permittivity was typically 2% from the measured one, and at worst 35% too low."}, "notes": ["The indices and the reflectance, at normal incidence, hold well below the gap and above the vibrations, and the polarisability is by Clausius and Mossotti's relation. A single permittivity is a mean over directions, and the single index and the reflectance follow from the mean electronic permittivity. The principal indices are listed lowest first, and the birefringence is their spread.", "Tensors have x along a and y in the plane of a and b, and a Born tensor is that of the atom at its site's listed position, with a row for each direction of the field.", "The structure's stability wasn't tested in HSE06.", "The remaining notes are on the crystal's structure and ground state.", "The gap in r²SCAN is typically 20 to 30% too narrow, by our tests."], "values": {"electronic_permittivity": 4.53, "refractive_index": 2.13, "principal_refractive_indices": [2.066, 2.112, 2.208], "birefringence": 0.142, "reflectance_below_the_gap": 0.13, "electronic_polarisability_Å3_per_formula_unit": 10.1, "electronic_permittivity_tensor": [[4.88, 0, 0], [0, 4.46, 0], [0, 0, 4.27]], "born_charges_e": [{"site": "Ba", "mean": 2.71, "tensor": [[2.62, 0, 0], [0, 2.75, 0], [0, 0, 2.75]]}, {"site": "Zn", "mean": 2.03, "tensor": [[2.29, 0, 0], [0, 1.93, 0], [0, 0, 1.86]]}, {"site": "O", "mean": -2.56, "tensor": [[-2.25, 0, 0], [0, -2.6, -0.42], [0, -0.51, -2.82]]}, {"site": "S", "mean": -2.17, "tensor": [[-2.66, 0, 0], [0, -2.08, 0], [0, 0, -1.78]]}]}, "structure": {"cell": {"a": 3.955, "b": 12.904, "c": 6.125}, "sites": [["Ba", "4c", 0, 0.3926, 0.25], ["Zn", "4c", 0, 0.0971, 0.25], ["O", "4a", 0, 0, 0], ["S", "4c", 0, 0.6918, 0.25]], "relaxed_in": "r²SCAN", "starting_structure": "a measured one from the Crystallography Open Database"}, "ground_state": {"method": "r²SCAN", "program": "dft", "energy_above_hull_meV_per_atom": 0, "magnetic_order": "none"}, "run_times": {"this_property": ["HSE06 single point (8 atoms, 24 k-points): 11 s on 16 vCPUs (AMD EPYC).", "HSE06 DFPT permittivity and Born charges with their ground state (8 atoms, 24 k-points, 240-point k-mesh for the field's response in a reduced basis, 12-point k-mesh for the exact exchange in that response): 9.4 min on 32 vCPUs (AMD EPYC).", "Together these used 5.1 vCPU-hours."]}}